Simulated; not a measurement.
{"series": "Core levels of the products of the adsorption of compounds of Mo on W(110), with half a layer of O in threefold hollows (2×1)", "what_changes": "the ligands", "about": "These values are gathered from the members' own records, and the series may have further members that aren't given here. A pair of members is compared in the methods that have both. The methods disagree on it if two put it in opposite orders, each by more than any stated margin, and it's otherwise too close to tell if one is within that margin. Signs are counted likewise. A percentage is null where the mean size is within the margin. Agreement between methods doesn't show that they're right.", "quantities": [{"quantity": "Mo 3d5/2 binding energy from the Fermi level, in eV", "methods_and_checks": ["Plane-wave PAW DFT in VASP 6.6.1, as the difference of total energies with and without a core hole, corrected on a surface for the hole's periodic images. Each functional takes the same structure, which r²SCAN+rVV10 in our DFT code relaxed, mostly from a learned potential's proposal. Each element's binding energies are tied to one measured line, so the functionals' agreement on their size shows little, and it's their changes between members that test them. The runs have a frozen core, and on our test molecules r²SCAN's 2p shifts of Al, Si, P and S were on average 6 to 7% larger than all-electron PySCF's, by up to 0.6 eV, and some metals' were off by as large a share or more. A small shift whose initial- and final-state parts nearly cancel can be off by a larger one. A member with unlike atoms of an element gives the sort that its note names. Unless the quantity names an element, that atom can be of another element from one member to the next, as the one that binds comes first. Outside metals each face has its own zero, its vacuum level, so a change of binding energy between faces includes that of their potentials, and spectra wouldn't show it as it stands. Members can differ in their site and coverage, and their own records have the known errors."], "members": [{"member": "MoO2Cl2", "note": "3d5/2 of Mo in ClMoO2, bonded to 2 O and Cl, and to 2 W of the surface; its sort is unchecked against measurements", "r²SCAN": 229.01, "RPBE": 228.86, "PBEsol": 228.85}, {"member": "MoF6", "note": "3d5/2 of Mo in F5Mo, bonded to 5 F, and to O of the surface; its sort is unchecked against measurements", "r²SCAN": 230.49, "RPBE": 230.31, "PBEsol": 230.32}, {"member": "Mo(CO)6", "note": "", "r²SCAN": 228.1, "RPBE": 228.11, "PBEsol": 228.04}], "agreement": {"margin": 0.1, "all methods": {"on_each_member's_sign": {"agree": 3, "disagree": 0}, "on_each_pair's_order": {"agree": 3, "disagree": 0}}, "RPBE against r²SCAN": {"on_each_member's_sign": {"agree": 3, "disagree": 0}, "on_each_pair's_order": {"agree": 3, "disagree": 0}, "mean_difference": -0.107, "mean_absolute_difference_as_percent_of_the_mean_size": 0.0, "mean_absolute_difference_in_changes_between_members_as_percent_of_their_mean_size": 7.9}, "PBEsol against r²SCAN": {"on_each_member's_sign": {"agree": 3, "disagree": 0}, "on_each_pair's_order": {"agree": 3, "disagree": 0}, "mean_difference": -0.13, "mean_absolute_difference_as_percent_of_the_mean_size": 0.1, "mean_absolute_difference_in_changes_between_members_as_percent_of_their_mean_size": 4.6}}}, {"quantity": "shift of the named atom's line from the free molecule's, in eV", "methods_and_checks": ["Plane-wave PAW DFT in VASP 6.6.1, as the difference of total energies with and without a core hole, corrected on a surface for the hole's periodic images. Each functional takes the same structure, which r²SCAN+rVV10 in our DFT code relaxed, mostly from a learned potential's proposal. Each element's binding energies are tied to one measured line, so the functionals' agreement on their size shows little, and it's their changes between members that test them. The runs have a frozen core, and on our test molecules r²SCAN's 2p shifts of Al, Si, P and S were on average 6 to 7% larger than all-electron PySCF's, by up to 0.6 eV, and some metals' were off by as large a share or more. A small shift whose initial- and final-state parts nearly cancel can be off by a larger one. A member with unlike atoms of an element gives the sort that its note names. Unless the quantity names an element, that atom can be of another element from one member to the next, as the one that binds comes first. Outside metals each face has its own zero, its vacuum level, so a change of binding energy between faces includes that of their potentials, and spectra wouldn't show it as it stands. Members can differ in their site and coverage, and their own records have the known errors."], "members": [{"member": "MoO2Cl2", "note": "3d5/2 of Mo in ClMoO2, bonded to 2 O and Cl, and to 2 W of the surface; counted from free MoO2Cl2's Mo bonded to 2 O and 2 Cl; its sort is unchecked against measurements", "r²SCAN": -5.52, "RPBE": -5.42, "PBEsol": -5.14}, {"member": "MoF6", "note": "3d5/2 of Mo in F5Mo, bonded to 5 F, and to O of the surface; counted from free MoF6's Mo bonded to 6 F; its sort is unchecked against measurements", "r²SCAN": -8.1, "RPBE": -7.74, "PBEsol": -7.45}, {"member": "Mo(CO)6", "note": "", "r²SCAN": -1.67, "RPBE": -1.72, "PBEsol": -1.61}], "agreement": {"margin": 0.1, "all methods": {"on_each_member's_sign": {"agree": 3, "disagree": 0}, "on_each_pair's_order": {"agree": 3, "disagree": 0}}, "RPBE against r²SCAN": {"on_each_member's_sign": {"agree": 3, "disagree": 0}, "on_each_pair's_order": {"agree": 3, "disagree": 0}, "mean_difference": 0.137, "mean_absolute_difference_as_percent_of_the_mean_size": 3.3, "mean_absolute_difference_in_changes_between_members_as_percent_of_their_mean_size": 6.4}, "PBEsol against r²SCAN": {"on_each_member's_sign": {"agree": 3, "disagree": 0}, "on_each_pair's_order": {"agree": 3, "disagree": 0}, "mean_difference": 0.363, "mean_absolute_difference_as_percent_of_the_mean_size": 7.1, "mean_absolute_difference_in_changes_between_members_as_percent_of_their_mean_size": 9.2}}}, {"quantity": "O 1s binding energy from the Fermi level, in eV", "methods_and_checks": ["Plane-wave PAW DFT in VASP 6.6.1, as the difference of total energies with and without a core hole, corrected on a surface for the hole's periodic images. Each functional takes the same structure, which r²SCAN+rVV10 in our DFT code relaxed, mostly from a learned potential's proposal. Each element's binding energies are tied to one measured line, so the functionals' agreement on their size shows little, and it's their changes between members that test them. The runs have a frozen core, and on our test molecules r²SCAN's 2p shifts of Al, Si, P and S were on average 6 to 7% larger than all-electron PySCF's, by up to 0.6 eV, and some metals' were off by as large a share or more. A small shift whose initial- and final-state parts nearly cancel can be off by a larger one. A member with unlike atoms of an element gives the sort that its note names. Unless the quantity names an element, that atom can be of another element from one member to the next, as the one that binds comes first. Outside metals each face has its own zero, its vacuum level, so a change of binding energy between faces includes that of their potentials, and spectra wouldn't show it as it stands. Members can differ in their site and coverage, and their own records have the known errors."], "members": [{"member": "MoO2Cl2", "note": "1s of O in ClMoO2, bonded to Mo, and to 3 W of the surface; its sort is unchecked against measurements", "r²SCAN": 530.72, "RPBE": 530.8, "PBEsol": 531.02}, {"member": "Mo(CO)6", "note": "1s of O in CO, bonded to C; its sort is unchecked against measurements", "r²SCAN": 531.17, "RPBE": 531.13, "PBEsol": 531.25}], "agreement": {"margin": 0.1, "all methods": {"on_each_member's_sign": {"agree": 2, "disagree": 0}, "on_each_pair's_order": {"agree": 1, "disagree": 0}}, "RPBE against r²SCAN": {"on_each_member's_sign": {"agree": 2, "disagree": 0}, "on_each_pair's_order": {"agree": 1, "disagree": 0}, "mean_difference": 0.02, "mean_absolute_difference_as_percent_of_the_mean_size": 0.0, "mean_absolute_difference_in_changes_between_members_as_percent_of_their_mean_size": 26.7}, "PBEsol against r²SCAN": {"on_each_member's_sign": {"agree": 2, "disagree": 0}, "on_each_pair's_order": {"agree": 1, "disagree": 0}, "mean_difference": 0.19, "mean_absolute_difference_as_percent_of_the_mean_size": 0.0, "mean_absolute_difference_in_changes_between_members_as_percent_of_their_mean_size": 48.9}}}, {"quantity": "shift from the substrate's own line, of a surface atom that the species has changed, in eV", "methods_and_checks": ["Plane-wave PAW DFT in VASP 6.6.1, as the difference of total energies with and without a core hole, corrected on a surface for the hole's periodic images. Each functional takes the same structure, which r²SCAN+rVV10 in our DFT code relaxed, mostly from a learned potential's proposal. Each element's binding energies are tied to one measured line, so the functionals' agreement on their size shows little, and it's their changes between members that test them. The runs have a frozen core, and on our test molecules r²SCAN's 2p shifts of Al, Si, P and S were on average 6 to 7% larger than all-electron PySCF's, by up to 0.6 eV, and some metals' were off by as large a share or more. A small shift whose initial- and final-state parts nearly cancel can be off by a larger one. A member with unlike atoms of an element gives the sort that its note names. Unless the quantity names an element, that atom can be of another element from one member to the next, as the one that binds comes first. Outside metals each face has its own zero, its vacuum level, so a change of binding energy between faces includes that of their potentials, and spectra wouldn't show it as it stands. Members can differ in their site and coverage, and their own records have the known errors."], "members": [{"member": "MoO2Cl2", "note": "4f7/2 of surface W bonded to O and 10 W, and to O and Mo of the species; its sort is unchecked against measurements", "r²SCAN": 0.1, "RPBE": 0.09, "PBEsol": 0.08}, {"member": "MoF6", "note": "4f7/2 of surface W bonded to O and 10 W, and to F of the species; its sort is unchecked against measurements", "r²SCAN": 0.36, "RPBE": 0.34, "PBEsol": 0.34}, {"member": "Mo(CO)6", "note": "4f7/2 of surface W bonded to O and 10 W, and to C of the species; its sort is unchecked against measurements", "r²SCAN": 0.12, "RPBE": 0.09, "PBEsol": 0.08}], "agreement": {"margin": 0.1, "all methods": {"on_each_member's_sign": {"agree": 1, "disagree": 0, "too_close_to_tell": 2}, "on_each_pair's_order": {"agree": 2, "disagree": 0, "too_close_to_tell": 1}}, "RPBE against r²SCAN": {"on_each_member's_sign": {"agree": 1, "disagree": 0, "too_close_to_tell": 2}, "on_each_pair's_order": {"agree": 2, "disagree": 0, "too_close_to_tell": 1}, "mean_difference": -0.02, "mean_absolute_difference_as_percent_of_the_mean_size": 10.3, "mean_absolute_difference_in_changes_between_members_as_percent_of_their_mean_size": 7.7}, "PBEsol against r²SCAN": {"on_each_member's_sign": {"agree": 1, "disagree": 0, "too_close_to_tell": 2}, "on_each_pair's_order": {"agree": 2, "disagree": 0, "too_close_to_tell": 1}, "mean_difference": -0.0267, "mean_absolute_difference_as_percent_of_the_mean_size": 13.8, "mean_absolute_difference_in_changes_between_members_as_percent_of_their_mean_size": 7.7}}}]}